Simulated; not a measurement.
{"formula": "KAs4O6I", "space_group": "P6/mmm", "property": "Seebeck coefficient against doping and temperature", "of": {"carriers": "holes"}, "method": {"name": "Boltzmann equation at a constant relaxation time, on HSE06's bands with spin–orbit coupling, as our own script fitted them to its levels and r²SCAN's", "program": "The DFT code and BoltzTraP2 26.3.1", "known_error": "In our only tests with gaps over 1 eV in r²SCAN, on three oxides and TiCoSb, whose gaps reach 2.2 eV, it fell short of all 14 measured coefficients, typically by a third. Our checks add no k-points between the lines that a note describes, so a value can occasionally be off by several times what they show, above all where many bands cross near an edge, as in a supercell."}, "notes": ["Each mass is that of one parabolic band with as many holes and the same conductivity or Seebeck coefficient.", "The values without an axis are for grains of all orientations side by side.", "While one sign of carrier conducts, the coefficient depends on how the relaxation time changes with energy, and not on its length. The second set of values has scattering in proportion to the density of states, which in doped crystals missed measurements by more, nearly always falling short, and sometimes had the wrong sign.", "The highest power factor is sought among the dopings of 10¹⁷ to 10²¹ per cm³ that give the coefficient the carriers' own sign, and leave the Fermi level within 0.5 eV of the gap.", "Doping only moves the Fermi level in the static crystal's bands, which is crude at 10²¹ per cm³. Phonon drag and polarons are left out, and whether the crystal can be so doped or so heated isn't calculated.", "The remaining notes are on the crystal's structure and ground state.", "The gap in r²SCAN+rVV10 is typically 20 to 30% too narrow, by our tests."], "structure": {"cell": {"a": 5.276, "c": 9.009}, "sites": [["K", "1a", 0, 0, 0], ["As", "4h", "1/3", "2/3", 0.2837], ["O", "6i", 0.5, 0, 0.1755], ["I", "1b", 0, 0, 0.5]], "relaxed_in": "r²SCAN+rVV10", "starting_structure": "a measured one from the Crystallography Open Database"}, "values": {"net_doping_per_cm3": [1e+18, 1e+19, 1e+20, 1e+21], "seebeck_coefficient_microvolt_per_K": {"300 K": [605, 407, 217, 60], "600 K": [684, 486, 289, 103], "900 K": [720, 522, 324, 128]}, "seebeck_coefficient_with_scattering_by_density_of_states_microvolt_per_K": {"300 K": [554, 358, 172, 46], "600 K": [646, 448, 253, 80], "900 K": [690, 491, 294, 107]}, "seebeck_coefficient_by_axis_microvolt_per_K": {"a": {"300 K": [608, 410, 220, 61], "600 K": [686, 488, 291, 104], "900 K": [722, 523, 325, 129]}, "c": {"300 K": [566, 368, 174, 25], "600 K": [635, 437, 240, 71], "900 K": [681, 483, 286, 108]}}, "conductivity_over_relaxation_time_1e18_per_ohm_m_s": {"300 K": [0.031, 0.31, 3.0, 27], "600 K": [0.028, 0.28, 2.8, 25], "900 K": [0.025, 0.25, 2.5, 22]}, "conductivity_over_relaxation_time_by_axis_1e18_per_ohm_m_s": {"a": {"300 K": [0.043, 0.43, 4.2, 39], "600 K": [0.04, 0.4, 3.9, 36], "900 K": [0.036, 0.36, 3.6, 32]}, "c": {"300 K": [0.0067, 0.066, 0.6, 2.5], "600 K": [0.0042, 0.042, 0.39, 2.3], "900 K": [0.003, 0.03, 0.29, 2.0]}}, "fermi_level_below_the_valence_band_top_eV": {"300 K": [-0.12, -0.06, 0.01, 0.14], "600 K": [-0.29, -0.17, -0.05, 0.13], "900 K": [-0.48, -0.3, -0.12, 0.11]}, "conductivity_mass_in_electron_masses": {"300 K": [0.92, 0.92, 0.93, 1.1], "600 K": [1.0, 1.0, 1.0, 1.1], "900 K": [1.1, 1.1, 1.1, 1.3]}, "seebeck_mass_in_electron_masses": {"300 K": [2.4, 2.4, 2.4, 2.0], "600 K": [2.2, 2.2, 2.2, 1.9], "900 K": [1.9, 1.9, 1.9, 1.6]}, "highest_power_factor_over_relaxation_time_1e10_W_per_m_K2_s": {"300 K": 16, "600 K": 32, "900 K": 41}, "doping_at_that_power_factor_per_cm3": {"300 K": 3e+20, "600 K": 4e+20, "900 K": 5e+20}, "seebeck_coefficient_at_that_power_factor_microvolt_per_K": {"300 K": 148, "600 K": 168, "900 K": 183}, "gap_of_these_bands_eV": 3.54}, "ground_state": {"method": "r²SCAN+rVV10", "program": "dft", "energy_above_hull_meV_per_atom": 0, "magnetic_order": "none"}, "notes_on_the_results": {"notes": ["The bands are r²SCAN's, corrected by a fit to HSE06's own levels at 38 k-points. Near the edges the fit misses a point that is left out of it by about 5 meV, on average.", "The bands have a gap of 3.54 eV, against a gap of 3.00 eV in r²SCAN with spin–orbit coupling.", "Within 0.3 eV of their top, the valence bands have maxima at L (3 valleys). Valleys with a barrier of under 15 meV between them count as one. Where two bands cross, the interpolation can make the crossing look like a valley.", "The sums count the calculated bands' states within 1.2 eV of the band edges, with BoltzTraP2's limit on the Fermi function's argument (fd._FD_XMAX) set to 60. For the second set, our script finds the mean squared velocity at each energy in bins of 0.005 meV, on up to eight randomly shifted k-meshes.", "BoltzTraP2 interpolated the bands from 234 k-points that symmetry leaves distinct, and misses further points near the edges by about 1 meV. The crystal's lattice planes lie up to 9.0 Å apart, so each k-point near a band edge was put on a line of 16 across the zone, at right angles to those planes. As a check, the sums were repeated with lines of half as many, and with a Fourier series that is smoother from one line to the next, each time with other random shifts. That changes the given tables of Seebeck coefficients and conductivities by 1% or less, with a coefficient's size taken as at least 86 μV/K and at most 500."]}, "run_times": {"this_property": ["r²SCAN single point, 2 runs (12 atoms): 7 s (75 k-points) and 7 s (196 k-points) on 4 vCPUs (AMD EPYC).", "r²SCAN single point with band energies, 3 runs (12 atoms, 75 k-points): from 7 s (bands at 9 k-points) to 13 s (bands at 49 k-points) on 4 vCPUs (AMD EPYC), summing to 28 s.", "r²SCAN+SOC single point with band energies, 5 runs (12 atoms, 75 k-points): from 6 s (bands at 8 k-points) to 31 s (bands at 98 k-points) on 16 vCPUs, summing to 75 s.", "Gaussian-process model of a hybrid's correction to the bands, 3 runs: 1 s each on 4 vCPUs, summing to 3 s.", "HSE06+SOC single point with band energies, 3 runs (12 atoms, 32 k-points, light settings): from 2.0 min (bands at 9 k-points) to 3.3 min (bands at 12 k-points) on 16 vCPUs (Intel Xeon), summing to 7.5 min.", "r²SCAN+SOC single point with band energies, 2 runs (12 atoms, 75 k-points): 17 s (bands at 64 k-points) and 20 s (bands at 63 k-points) on 16 vCPUs (Intel Xeon).", "BoltzTraP2, band interpolation and Boltzmann transport, 3 runs (12 atoms, 7 bands): from 17 s (234 irreducible k-points) to 20 s (166 irreducible k-points) on 4 vCPUs (AMD EPYC), summing to 54 s.", "BoltzTraP2, band interpolation and search for valleys (12 atoms, 7 bands, 113 irreducible k-points): 3 s on 4 vCPUs (AMD EPYC).", "Together these used 2.6 vCPU-hours."]}}